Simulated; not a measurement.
{"formula": "Ni2Sc2O7", "space_group": "Fd-3m", "property": "point defect", "of": {"defect": "Hf on Sc's site"}, "method": {"name": "r²SCAN supercell at one k-point, searched from several starting structures in PBEsol, relaxed in VASP, given its energies by single points in our DFT code, corrected for its size, and set against HSE06's band edges", "program": "VASP 6.6.1 for the supercells' structures, with our DFT code for their energies, our DFT code for the band edges and the permittivity, and pydefect 0.10.1 for the correction", "known_error": "Twenty donors' levels were 0.15 eV from measured ones on average, but the seven deeper than 0.1 eV were 0.4 off and the worst 1.4; formation energies were 0.5 eV off for Schottky and Frenkel pairs, nearly all in halides, and a like calculation of neutral oxygen vacancies was 0.8 eV off. All those tests but the oxygen vacancies' had VASP's energies for the supercells, and not our DFT code's. The cells weren't relaxed again in our DFT code, which would usually change the energies only slightly."}, "notes": ["Charges from +1 to −1 were calculated, in a supercell of 88 atoms whose images lie 9.4 Å apart. There, at one mean-value k-point, away from Γ, VASP relaxed ten defect structures with PBEsol, and then, with r²SCAN, the best at each charge that the defect held. A relaxation stops, often at its first step in the second functional, once it is predicted to gain under 4 meV more in the first or 8 meV in the second, and that gain is counted. One that runs out of steps may have up to 50 meV left. The size correction (after Kumagai and Oba) uses a static permittivity of 22.", "Only the nearest neighbours are listed, so longer bonds may be left out. The host's Ni may turn high-spin beside a defect, which wasn't sought, so lower states may have been missed.", "Spin–orbit coupling is left out, though it is strong in the 5d shell of Hf, so any level or spin that involves that shell is less sure."], "caution": "Some of these results are doubtful; see the notes after them.", "values": {"host_band_gap_eV": 2.0, "stable_charges": [1, 0], "further_charges_may_be_stable": true, "transition_levels": [{"charges": "+1/0", "above_valence_band_eV": 1.97, "below_conduction_band_eV": 0.03, "kind": "shallow donor"}], "formation_energy_with_fermi_level_at_valence_band_top_eV": {"+1": -1.29, "0": 0.68}, "formation_energy_with_fermi_level_in_mid_gap_eV": -0.29, "growth_for_these_energies": {"chemical_potentials_from_elements_at_0_K_eV": {"Hf": -10.72, "Sc": -9.13}, "in_equilibrium_with": ["solid Sc₂O₃ from the Materials Project", "solid HfO₂ from the Materials Project", "solid Ni₃O₄ (structure by analogy)"]}}, "structure": {"origin_choice": 2, "cell": {"a": 9.449}, "sites": [["Ni", "16c", 0, 0, 0], ["Sc", "16d", 0.5, 0.5, 0.5], ["O", "8b", 0.375, 0.375, 0.375], ["O", "48f", 0.335, 0.125, 0.125]], "relaxed_in": "r²SCAN", "starting_structure": "a guess, made by putting other elements into another crystal's structure, and relaxing or resizing it with learned potentials"}, "ground_state": {"method": "r²SCAN", "program": "our DFT code", "energy_above_hull_meV_per_atom": 0, "magnetic_order": "none"}, "notes_on_the_results": {"notes": ["Aligned by the mean electrostatic potential, HSE06's valence-band top lies 0.70 eV below r²SCAN's, and its conduction-band bottom 0.39 eV above r²SCAN's, whose gap is 0.91 eV with the supercell's settings. Unless it is said below, a deep level stays put while those edges move, so its depth changes by that edge's shift.", "The formation energies and levels are from single points in our DFT code with r²SCAN, at the same k-point, on the structures that VASP relaxed: the perfect cell's and the defect's at a charge of +1. The elements' energies are our DFT code's too, as the chemical potentials are. The structures, the spins, the orbitals that decide which states count and the band masses are VASP's. So are r²SCAN's own gap and band edges above.", "The level (+1/0) is shallow: no deeper state of its electron was found by a search that began in PBEsol, and a hydrogen-like model with a calculated band mass of 1.1 free-electron masses binds it by roughly 0.032 eV.", "At a charge of +1, it has 8 O at 2.04 to 2.25 Å, where Sc had 8 O at 2.05 to 2.29 Å.", "By these energies the crystal can't form from O₂ at 1000 K and 1 bar (−1.10 eV for O), so the growth that needs the least of that gas is taken, whether or not it is the best.", "Where Hf has a partly filled d or f shell, its levels are less sure, since r²SCAN misplaces such a shell. This method can miss carriers that trap themselves on low-spin Co in its oxides, so it may miss one on Ni here, and a shallow level may in truth be deep. At a charge of −1 the extra electrons spread widely from each of the search's usual starting structures that settled in PBEsol, whose conduction band lies too low. So four distorted starting structures were relaxed again at a k-point where that band lies 0.27 eV higher. None gave a settled structure with those electrons localised in the gap. A DX centre isn't ruled out.", "With the Fermi level less than 1.29 eV above the valence-band top its energy is below zero, so it would form until it had pushed the Fermi level back.", "The remaining notes are on the crystal's structure and ground state.", "At its size, the gap in r²SCAN is typically 20 to 40% too narrow, by our tests, and can be under half the real one."]}, "run_times": {"this_property": ["Our DFT code, r²SCAN single point (22 atoms, 4×4×4 k-mesh): 8 s on 4 vCPUs (Intel Xeon).", "Our DFT code, HSE06 single point (22 atoms, 4×4×4 k-mesh): 49 s on 16 vCPUs (Intel Xeon).", "Our DFT code, r²SCAN single point with band energies (22 atoms, 5×5×5 k-mesh, bands at 4 k-points): 10 s on 4 vCPUs (Intel Xeon).", "Our DFT code, r²SCAN DFPT Γ-point phonons, permittivity and Born charges with their ground state (22 atoms, 5×5×5 k-mesh, further k-points of its own for the field's response): 97 s on 16 vCPUs (Intel Xeon).", "pydefect, finite-size charge corrections, 9 runs: 2 to 3 s each on 4 vCPUs, summing to 19 s.", "Our DFT code, r²SCAN single point, 2 runs (88 atoms, 1 k-point): 53 s and 56 s (charged cell) on 4 vCPUs (Intel Xeon).", "Its runs, timed or not, include those on the perfect crystal, and any on an element, but not those behind its hull of competing phases."]}}